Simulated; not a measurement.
{"series": "TiBr4* + AlCl3* → AlBrCl3* + TiBr3*, on the clean faces of conductors", "what_changes": "the face", "about": "These values are gathered from the members' own records, and the series may have further members that aren't given here. A pair of members is compared in the methods that have both. The methods disagree on it if two put it in opposite orders, each by more than any stated margin, and it's otherwise too close to tell if one is within that margin. Signs are counted likewise. A percentage is null where the mean size is within the margin. Agreement between methods doesn't show that they're right.", "quantities": [{"quantity": "the reaction's energy, in eV", "methods_and_checks": ["Plane-wave PAW DFT. rev-vdW-DF2 made the structures and vibrations, from starts that learned potentials proposed, and r²SCAN+rVV10, optB88-vdW and RPBE are single points on those structures. optB88-vdW is close kin to rev-vdW-DF2, so their agreement shows little, and RPBE has no dispersion, so it binds large fragments too weakly. A star marks what is adsorbed. Each fragment is alone in its cell on a clean face, where a film that grows is crowded and rough. Energies are electronic, with no zero-point energy unless they say so. Against 9 binding energies of H, O and small molecules on Ru, Rh and Ir, derived from measurements, the mean absolute error was 0.33 eV (29% of the mean size) in rev-vdW-DF2, 0.49 (43%) in r²SCAN+rVV10, 0.33 (29%) in optB88-vdW and 0.29 (25%) in RPBE. In rev-vdW-DF2, all of them were too strong. RPBE's error is mostly that of NH₃ and two alkanes, which it binds too weakly or not at all. In rev-vdW-DF2, 7 differences between them of over 0.2 eV (0.61 on average) were 25% off, and 100% had the right sign. So rev-vdW-DF2 missed our pass mark (0.2 eV and 25%, with differences under 50% off and 85% right in sign). Trends between faces are barely tested. No measured case had a halogen, a precursor or a large ligand, or was on Mo or a compound. In all 26 whole reactions that were checked against tabulated enthalpies (of metal halides, carbonyls and RuO₄), all four methods put the way from the gaseous precursor to the film too far uphill, by a mean 1.6 to 1.9 eV a molecule (47% to 57% of the mean size). Their spread doesn't show this error, and how it's shared among the steps is unknown."], "members": [{"member": "Al₃Ti(110)", "note": "TiBr4* has a moment in r²SCAN+rVV10 that differs from rev-vdW-DF2's by over 2 μB, so that energy may include the slab's own magnetism. TiBr4* had the program's warning on its electronic state: unconfirmed state. TiBr3* has a moment in r²SCAN+rVV10 that differs from rev-vdW-DF2's by over 2 μB, so that energy may include the slab's own magnetism. TiBr3* had the program's warning on its electronic state: unconfirmed state.", "rev-vdW-DF2": 0.95, "r²SCAN+rVV10": 0.96, "optB88-vdW": 0.82, "RPBE": 0.62}, {"member": "γ-TiAl(110)", "note": "TiBr3* has a moment, but r²SCAN+rVV10 would make the whole slab a magnet. So that method ran without spin, and its energy includes rev-vdW-DF2's change with spin, of -0.00 eV. TiBr3* has a moment in RPBE that differs from rev-vdW-DF2's by over 2 μB, so that energy may include the slab's own magnetism.", "rev-vdW-DF2": 0.61, "r²SCAN+rVV10": 0.68, "optB88-vdW": 0.62, "RPBE": 0.55}], "agreement": {"margin": 0.05, "all methods but RPBE": {"on_each_member's_sign": {"agree": 2, "disagree": 0}, "on_each_pair's_order": {"agree": 1, "disagree": 0}}, "all methods": {"on_each_member's_sign": {"agree": 2, "disagree": 0}, "on_each_pair's_order": {"agree": 1, "disagree": 0}}, "r²SCAN+rVV10 against rev-vdW-DF2": {"on_each_member's_sign": {"agree": 2, "disagree": 0}, "on_each_pair's_order": {"agree": 1, "disagree": 0}, "mean_difference": 0.04, "mean_absolute_difference_as_percent_of_the_mean_size": 5.1, "mean_absolute_difference_in_changes_between_members_as_percent_of_their_mean_size": 17.6}, "optB88-vdW against rev-vdW-DF2": {"on_each_member's_sign": {"agree": 2, "disagree": 0}, "on_each_pair's_order": {"agree": 1, "disagree": 0}, "mean_difference": -0.06, "mean_absolute_difference_as_percent_of_the_mean_size": 9.0, "mean_absolute_difference_in_changes_between_members_as_percent_of_their_mean_size": 41.2}, "RPBE against rev-vdW-DF2": {"on_each_member's_sign": {"agree": 2, "disagree": 0}, "on_each_pair's_order": {"agree": 1, "disagree": 0}, "mean_difference": -0.195, "mean_absolute_difference_as_percent_of_the_mean_size": 25.0, "mean_absolute_difference_in_changes_between_members_as_percent_of_their_mean_size": 79.4}}}, {"quantity": "the barrier, as the rise from the reactants to the highest of them, the top and the products, in eV", "methods_and_checks": ["Plane-wave PAW DFT. rev-vdW-DF2 made the structures and vibrations, from starts that learned potentials proposed, and r²SCAN+rVV10, optB88-vdW and RPBE are single points on those structures. optB88-vdW is close kin to rev-vdW-DF2, so their agreement shows little, and RPBE has no dispersion, so it binds large fragments too weakly. A star marks what is adsorbed. Each fragment is alone in its cell on a clean face, where a film that grows is crowded and rough. Energies are electronic, with no zero-point energy unless they say so. Against 15 barriers of small molecules on Ru, Rh, Ir and NiAl, derived from measurements (three are those of functionals that match molecular beams, one of them RPBE), the mean absolute error was 0.41 eV (46% of the mean size) in rev-vdW-DF2, 0.50 (55%) in r²SCAN+rVV10, 0.35 (39%) in optB88-vdW and 0.16 (18%) in RPBE. On average rev-vdW-DF2 put the 7 from the gas 0.56 eV (77%) too low, the 5 splittings on the surface 0.29 eV (31%) too low and the 3 recombinations 0.28 eV (22%) too high. In rev-vdW-DF2, 29 differences between them of over 0.2 eV (0.87 on average) were 58% off, and 86% had the right sign. So rev-vdW-DF2 missed our pass mark (0.2 eV and 25%, with differences under 50% off and 85% right in sign). RPBE met it. Trends between faces are barely tested. No measured case had a halogen, a precursor or a large ligand, or was on Mo or a silicide. In all 26 whole reactions that were checked against tabulated enthalpies (of metal halides, carbonyls and RuO₄), all four methods put the way from the gaseous precursor to the film too far uphill, by a mean 1.6 to 1.9 eV a molecule (47% to 57% of the mean size). Their spread doesn't show this error, and how it's shared among the steps is unknown."], "members": [{"member": "Al₃Ti(110)", "note": "TiBr4* has a moment in r²SCAN+rVV10 that differs from rev-vdW-DF2's by over 2 μB, so that energy may include the slab's own magnetism. TiBr4* had the program's warning on its electronic state: unconfirmed state. TiBr3* has a moment in r²SCAN+rVV10 that differs from rev-vdW-DF2's by over 2 μB, so that energy may include the slab's own magnetism. TiBr3* had the program's warning on its electronic state: unconfirmed state. ", "rev-vdW-DF2": 0.98, "r²SCAN+rVV10": 1.08, "optB88-vdW": 1.0, "RPBE": 1.11}, {"member": "γ-TiAl(110)", "note": "Further bonds part past its top. TiBr3* has a moment, but r²SCAN+rVV10 would make the whole slab a magnet. So that method ran without spin, and its energy includes rev-vdW-DF2's change with spin, of -0.00 eV. TiBr3* has a moment in RPBE that differs from rev-vdW-DF2's by over 2 μB, so that energy may include the slab's own magnetism. ", "rev-vdW-DF2": 0.86, "r²SCAN+rVV10": 0.93, "optB88-vdW": 0.89, "RPBE": 1.11}], "agreement": {"margin": 0.05, "all methods but RPBE": {"on_each_member's_sign": {"agree": 2, "disagree": 0}, "on_each_pair's_order": {"agree": 1, "disagree": 0}}, "all methods": {"on_each_member's_sign": {"agree": 2, "disagree": 0}, "on_each_pair's_order": {"agree": 0, "disagree": 0, "too_close_to_tell": 1}}, "r²SCAN+rVV10 against rev-vdW-DF2": {"on_each_member's_sign": {"agree": 2, "disagree": 0}, "on_each_pair's_order": {"agree": 1, "disagree": 0}, "mean_difference": 0.085, "mean_absolute_difference_as_percent_of_the_mean_size": 9.2, "mean_absolute_difference_in_changes_between_members_as_percent_of_their_mean_size": 25.0}, "optB88-vdW against rev-vdW-DF2": {"on_each_member's_sign": {"agree": 2, "disagree": 0}, "on_each_pair's_order": {"agree": 1, "disagree": 0}, "mean_difference": 0.025, "mean_absolute_difference_as_percent_of_the_mean_size": 2.7, "mean_absolute_difference_in_changes_between_members_as_percent_of_their_mean_size": 8.3}, "RPBE against rev-vdW-DF2": {"on_each_member's_sign": {"agree": 2, "disagree": 0}, "on_each_pair's_order": {"agree": 0, "disagree": 0, "too_close_to_tell": 1}, "mean_difference": 0.19, "mean_absolute_difference_as_percent_of_the_mean_size": 20.7, "mean_absolute_difference_in_changes_between_members_as_percent_of_their_mean_size": 100.0}}}]}